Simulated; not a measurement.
{"formula": "Cs4PbBr6", "space_group": "R-3c", "property": "relaxed structure and ground state", "method": {"name": "vdW-DF-cx", "program": "VASP 6.6.1", "in_general": "The crystal is relaxed with density functional theory in VASP, a plane-wave PAW code, using vdW-DF-cx, a nonlocal van der Waals functional, with spin. DFT starts from a learned potential's guess (PET-MAD or PET-OMat) where that lies near the starting structure, and from the starting structure too where the guess goes far. A few collinear magnetic orders are tried wherever a moment survives, and the relaxation keeps the starting symmetry unless such an order lowers it. All this is at 0 K, for perfectly ordered crystals, without zero-point energy, spin–orbit coupling or a Hubbard U. VASP gives the energies, forces and stresses, and our own optimiser moves the atoms and the cell, with the stress corrected for the finite cutoff.", "caveats": ["Spin–orbit coupling, which is left out, may narrow this gap. In our tests on 186 insulators with lead, pooled over methods from PBE and r²SCAN to hybrids and G₀W₀, it took 0.3 eV off the gap in the median, and up to 1.4."]}, "values": {"volume_Å3_per_atom": 41.81, "density_g_per_cm3": 4.4, "formation_energy_eV_per_atom": -1.634, "band_gap_eV": 3.84, "least_direct_gap_eV": 3.84, "magnetic_order": "none"}, "structure": {"cell": {"a": 13.603, "c": 17.219}, "sites": [["Cs", "6a", 0, 0, 0.25], ["Cs", "18e", 0.379, 0, 0.25], ["Pb", "6b", 0, 0, 0], ["Br", "36f", 0.0307, 0.195, 0.3978]], "relaxed_in": "vdW-DF-cx", "starting_structure": "a measured one from the Crystallography Open Database", "before_relaxation": {"space_group": "R-3c", "cell": {"a": 13.722, "c": 17.299}, "sites": [["Cs", "6a", 0, 0, 0.25], ["Cs", "18e", 0.3751, 0, 0.25], ["Pb", "6b", 0, 0, 0], ["Br", "36f", 0.029, 0.1926, 0.3985]]}}, "measured": ["Measured at an unlisted temperature: a = 13.722 Å and c = 17.299 Å (Chemistry of Materials, 2017; COD 4002857). The relaxed volume is 2.2% smaller. In the measured cell, the relaxed fractional coordinates put every atom within 0.06 Å of its measured place."], "notes_on_the_results": {"notes": ["Relaxed Cs₄PbBr₆: space group R-3c, 22 atoms in the primitive cell, 41.81 Å³ per atom, 4.40 g/cm³", "Neighbours: Cs1 has 6 Br at 3.55 Å [distorted CsBr₆ trigonal prism]. Cs2 has 8 Br at 3.66 to 3.77 Å. Pb has 6 Br at 3.03 Å [PbBr₆ octahedron]. Br has 1 Pb at 3.03 Å and 5 Cs at 3.55 to 3.77 Å.", "Formation energy: −1.634 eV per atom, from bcc Cs (space group Im-3m), fcc Pb (space group Fm-3m) and solid Br₂ (space group Cmce).", "Magnetism: no moments survive from a start with parallel spins.", "Band gap (vdW-DF-cx): 3.84 eV, direct, at Γ. The valence bands are as high at the zone-boundary point k = (0, 0, 1.5), to within 0.01 eV. Spin–orbit coupling, which is left out, may narrow this gap. In our tests on 186 insulators with lead, pooled over methods from PBE and r²SCAN to hybrids and G₀W₀, it took 0.3 eV off the gap in the median, and up to 1.4. Here k is in the reciprocal axes of the conventional cell."]}, "run_times": {"this_calculation": ["The learned potential PET-MAD, first guess at the structure, which DFT may not use (22 atoms): 13 s on 4 vCPUs (AMD EPYC).", "VASP, vdW-DF-cx single point (22 atoms, 2×2×2 k-mesh, spin-polarised, light settings): 1.8 min on 32 vCPUs (Intel Xeon).", "The learned potential PET-OMat, finite-difference Hessian to precondition DFT's relaxation, 2 runs (22 atoms): 12 s each on 4 vCPUs (AMD EPYC).", "VASP, vdW-DF-cx relaxation, 2 runs (22 atoms): 4.4 min (3×3×3 k-mesh, 3 steps) and 4.6 min (2×2×2 k-mesh, 4 steps) on 32 vCPUs (AMD EPYC).", "VASP, vdW-DF-cx single point with band energies (22 atoms, 3×3×3 k-mesh, bands at 30 k-points): 4.1 min on 32 vCPUs (Intel Xeon).", "Together these used 8.0 vCPU-hours."]}}